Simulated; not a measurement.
{"formula": "Ti3VS4", "space_group": "P2/m", "property": "band gap", "method": {"name": "HSE06, without phonons or spin–orbit coupling", "program": "dft", "known_error": "In our tests HSE06 left no gap in two magnets that are measured to have one of about 1 eV or more."}, "notes": ["The calculation keeps the crystal's symmetry, so it could miss a gap that needs orbitals or charges to order, or atoms to pair.", "The remaining notes are on the crystal's structure and ground state.", "Without a U, r²SCAN can turn an insulating sulfide or selenide with moments into a metal, as r²SCAN did GaV₄S₈ in our tests, though most such metals had no gap in HSE06 either.", "r²SCAN can give a metal moments that are too large, or that the real one lacks, and can choose the wrong order."], "caution": "The crystal's structure or ground state is in some doubt; see the notes after the results.", "structure": {"cell": {"a": 5.767, "b": 3.404, "c": 6.233, "beta": 89.96}, "sites": [["Ti", "1a", 0, 0, 0], ["Ti", "1c", 0, 0, 0.5], ["Ti", "1e", 0.5, 0.5, 0], ["V", "1h", 0.5, 0.5, 0.5], ["S", "2m", 0.3364, 0, 0.7478], ["S", "2n", 0.1665, 0.5, 0.2511]], "relaxed_in": "r²SCAN", "starting_structure": "a calculated one from the Alexandria database"}, "values": {"band_gap_eV": 0.0}, "ground_state": {"method": "r²SCAN", "program": "dft", "energy_above_hull_meV_per_atom": 87, "band_gap_eV": 0.0, "magnetic_order": "ferrimagnetic", "kind_of_order_is_decided_in_this_method": false}, "notes_on_the_results": {"notes": ["Neither spin has a gap at the Fermi level in HSE06.", "The remaining notes are on the crystal's structure and ground state.", "The magnetic order is undecided, since the lowest states are too close to rank with confidence."]}, "run_times": {"this_property": ["HSE06 single point with band energies, 2 runs (8 atoms, 128 k-points, bands at 6 k-points, spin-polarised): 69 to 99 s each on 16 vCPUs (AMD EPYC).", "PBEsol+U single point, 5 runs (8 atoms, 45 k-points, spin-polarised): 12 to 27 s each on 4 vCPUs (AMD EPYC), summing to 91 s.", "PBEsol+U search for the lowest filling of the orbitals (8 atoms, 45 k-points, spin-polarised, light settings): 61 s on 4 vCPUs (AMD EPYC).", "PBEsol+U single point (8 atoms, 45 k-points, spin-polarised): 11 s on 4 vCPUs (AMD EPYC).", "Together these used 56 vCPU-minutes."]}}